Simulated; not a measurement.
{"formula": "Cu2CoSiS4", "space_group": "I-42m", "property": "barrier to an ion's migration", "of": {"ion": "Cu", "charge": 1, "mechanism": "interstitial", "path": "the easiest that leads in all three directions"}, "method": {"name": "r²SCAN in a supercell, on paths from nudged elastic bands in the learned potential PET-OMat", "program": "The DFT code, with UPET 0.3.1 and ASE 3.30 for the paths", "known_error": "For insulators' own interstitials we have compared only four barriers with measurements, and plain r²SCAN was 0.2 to 0.4 eV too low for F in three fluorites, and 0.06 for Ag in AgBr; none of those tests was on a magnet."}, "notes": ["The barrier is the least energy, above the lowest form of one isolated interstitial, at which the hops that were found join into one network in three directions. The energy to make the interstitial, its binding to other defects, and zero-point motion are left out.", "The supercell has 64 atoms and repeats every 10.4 Å, with the crystal's lattice held. The interstitial is made by adding Cu⁺, against a uniform background charge, so no polaron goes with it.", "The potential's own figures, the hops' lengths and the size corrections come from structures that the learned potential PET-OMat relaxed and DFT didn't. The potential was trained on PBE, and has no notion of charge.", "Each energy has its own size correction, for the strain between the defect and its periodic copies, which the potential finds in a cell of 320 atoms.", "The limiting hop is that of DFT's path, and needn't be the one that sets the potential's own barrier.", "PET-OMat takes no spins as input, and learned mostly from parallel ones.", "The search follows a limited number of forms and hops, and can miss a lower path.", "Fixed settings of the search for hops, unless a run says otherwise: BFGS relaxes the defect's forms to 0.015 eV/Å or for 150 steps, whichever comes first. Each hop is first relaxed halfway along, in up to 5 of the roomiest ways past the atoms in between. Only hops that may bear on a barrier, and a few more, get a band, by one of those ways. Another way gets one only if its middle lies below that band's top, so a lower way can be missed. A band starts with 5 to 9 images between its ends, and has springs of 1 eV/Å² and the improved tangent. FIRE moves it to 0.3 eV/Å or for 25 steps, and then, with its top image climbing and looser limits for the others, to 0.04 eV/Å or for 80 steps. A band that passes a resting place is split there. A top image that hasn't settled is then moved on its own, by BFGS. A hop is given up if its ends relax to other places, if over 0.12 eV/Å is left on its top image, or if an atom jumps over 2.2 Å between images. In a larger cell BFGS relaxes each form and saddle to 0.01 eV/Å or for 110 steps, with a saddle kept from moving along its unstable mode, or along its band if none is found. It counts as lost there if its fastest atom's distance to one of its 4 nearest neighbours changes by over 0.3 Å. Any band still running 120 minutes into the search is stopped, and so is any relaxation at 180 minutes.", "Fixed settings of the denser bands in PET-OMat: up to 12 hops that still have no saddle, and may decide the easiest path or the barrier that was asked for, get such bands from two starts, and keep the lower. Those have 7 to 35 images between their ends, whatever number the run has set, and springs of 5 eV/Å². FIRE moves them whole for up to 250 steps, and only then do their top images climb, by BFGS. They are given up 220 minutes into the search, and in this potential the search's other two limits on time are 180 minutes longer than usual.", "Fixed settings of DFT's correction of a hop: it takes up to 10 quasi-Newton steps, which start from the potential's force constants and move no atom over 0.2 Å. They end once the next is predicted to change the energy by under 0.02 eV, or 0.06 after the last that is allowed, and that change is added. A saddle whose first forces reach 0.15 eV/Å (rms) is also tested by a step off it, if any step is left.", "The remaining notes are on the crystal's structure and ground state.", "r²SCAN can choose the wrong magnetic order, or give one to a crystal that really has none."], "caution": "The crystal's structure or ground state is in some doubt; see the notes after the results.", "structure": {"cell": {"a": 5.195, "c": 10.42}, "sites": [["Cu", "4d", 0, 0.5, 0.25], ["Co", "2a", 0, 0, 0], ["Si", "2b", 0, 0, 0.5], ["S", "8i", 0.2376, 0.2376, 0.3785]], "relaxed_in": "r²SCAN", "starting_structure": "a measured one from the Crystallography Open Database"}, "values": {"barrier_in_all_three_directions_eV": 0.23, "hops_calculated_in_DFT": [{"between": "form A and form B", "atoms_move_by_Å": [2.05, 1.35], "saddle_above_the_lowest_form_eV": 0.2}, {"between": "form B and form B", "atoms_move_in_step": false, "atoms_move_by_Å": [1.37, 1.35, 1.35], "saddle_above_the_lowest_form_eV": 0.22}, {"between": "form A and form B", "atoms_move_by_Å": [2.15, 1.47], "saddle_above_the_lowest_form_eV": 0.23}], "energy_above_the_lowest_form_eV": {"form A": 0.0, "form C": 0.05, "form B": 0.11, "form D": 0.14}, "neighbours_of_the_ion_that_moves_farthest": {"at_the_limiting_saddle": "3 S at 2.16 to 2.44 Å and 1 Co at 2.49 Å", "nearest_other_atom_there": "Cu at 2.41 Å", "nearest_S_there_had_they_not_moved": "1.97 to 2.46 Å"}, "size_correction_in_the_barrier_eV": -0.01, "by_the_learned_potential_alone": {"barrier_in_all_three_directions_eV": 0.27, "energies_along_the_limiting_hop_without_size_correction_eV": [0.0, 0.11, 0.21, 0.24, 0.23, 0.19, 0.12], "limiting_hop_bows_by_Å": 0.0}}, "ground_state": {"method": "r²SCAN", "program": "dft", "energy_above_hull_meV_per_atom": 0, "magnetic_order": "antiferromagnetic"}, "notes_on_the_results": {"notes": ["As the potential relaxes it, without DFT, the interstitial can rest in several forms. Form A is at (0.00, 0.50, 0.00), with 4 S at 2.33 Å, 2 Co at 2.61 Å, 2 Si at 2.71 Å and 2 Cu at 2.60 Å. Form B, which is 0.12 eV higher, is a pair of Cu atoms 2.43 Å apart, in place of one on a site of Cu. Form C, which is 0.13 eV higher, is at (0.00, 0.00, 0.24), with 4 S at 2.33 to 2.39 Å, 1 Co at 2.54 Å, 1 Si at 2.80 Å and 4 Cu at 2.61 Å. Form D, which is 0.14 eV higher, is a pair of Cu atoms 2.44 Å apart, in place of one on a site of Cu.", "The supercell's net moment is 0.0 μB with the interstitial at rest, and 0.0 at the saddle. Each was started from one pattern of spins, and other states of the spins or orbitals, which weren't searched, could shift the barrier.", "On the potential's interstitial and saddle, r²SCAN found forces of 0.08 eV/Å (rms). Relaxing them in r²SCAN moved atoms by up to 0.17 Å. That took 1 step for the interstitial and 1 step for the saddle.", "Of 23 candidate hops, the potential has a finished band for 17. The search dropped 4 of the 23 beforehand, for lying over about 5 eV halfway or for sliding to another resting place. With no correction for the cell's size, it has the limiting hop's top at 0.24 eV. The lowest hops that this calculation left to the potential are one from form D to form D, in which 3 atoms move together, by 1.40, 1.39 and 1.25 Å, with its top at 0.26 eV; one from form B to form D, in which 3 atoms move, but not in step, by 1.40, 1.35 and 1.34 Å, at 0.27 eV; one from form B to form D, in which 3 atoms move, but not in step, by 1.47, 1.39 and 1.38 Å, at 0.27 eV. Those with no finished band include one from form D to form D, in which 2 atoms move, by 2.20 and 2.19 Å, whose roughly relaxed middle lies at 0.59 eV.", "The easiest path, which crosses the crystal in the ab plane, takes 0.22 eV, by a calculation that rests partly on structures which only the potential relaxed.", "In the supercell the potential has 0.24 eV for the saddle that limits its own easiest path, and on the same structures, with no atom moved, a second potential, MACE-MPA-0, has 0.26 eV.", "The remaining notes are on the crystal's structure and ground state.", "Without a U, the gap in r²SCAN of a compound with moments on an open d shell can be several times too narrow."]}, "run_times": {"this_property": ["The learned potential PET-OMat, relaxations and nudged elastic bands for an interstitial's hops, then single points of the smaller cell in MACE-MPA-0 (65 atoms, at least 17 paths, minima and saddles relaxed again with 321 atoms): 11 min on 16 vCPUs (AMD EPYC).", "The learned potential PET-OMat, finite-difference Hessian to precondition DFT's steps, 7 runs (65 atoms): 50 to 57 s each on 4 vCPUs (AMD EPYC), summing to 6.1 min.", "r²SCAN single point, 14 runs (65 atoms, 9 k-points, spin-polarised, charged cell): 32 to 67 s each on 16 vCPUs (AMD EPYC), summing to 11 min.", "Together these used 6.3 vCPU-hours."]}}